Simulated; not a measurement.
{"formula": "Rb2NiBr6", "space_group": "Fm-3m", "property": "plasma frequency and Fermi velocity", "method": {"name": "r²SCAN+U+rVV10 (U = 2.4 eV on Ni)", "program": "The DFT code and BoltzTraP2 26.3.1", "known_error": "In our tests on 28 metals, its plasma frequencies missed the measured ones by 13% in the median and were mostly too high, most of all in the magnets Fe and FeSn, at 1.7 and 2.6 times the measured."}, "notes": ["BoltzTraP2 interpolated the bands from 195 irreducible k-points. The sums over the Fermi surface are at 300 K, without spin–orbit coupling. The plasma frequency is Drude's, unscreened. All electrons are taken to have one mean free path λ, which isn't calculated. Correlations that make electrons heavier are left out.", "These figures depend on the U, and this method can leave a real Mott insulator metallic.", "These are the figures of the magnetic order that is given, and can change much with that order.", "The remaining notes are on the crystal's structure and ground state.", "r²SCAN+U+rVV10 can choose the wrong magnetic order, or give one to a crystal that really has none."], "caution": "The crystal's structure or ground state is in some doubt; see the notes after the results.", "values": {"plasma_frequency_eV": 1.56, "rms_fermi_velocity_1e5_m_per_s": 2.32, "resistivity_times_mean_free_path_1e-16_ohm_m2": 50.5, "spin_polarisation_of_current_percent": 94}, "structure": {"cell": {"a": 10.15}, "sites": [["Rb", "8c", 0.25, 0.25, 0.25], ["Ni", "4a", 0, 0, 0], ["Br", "24e", 0.2404, 0, 0]], "relaxed_in": "r²SCAN+U+rVV10 (U = 2.4 eV on Ni)", "starting_structure": "a calculated one from the Alexandria database"}, "ground_state": {"method": "r²SCAN+U+rVV10", "program": "dft", "energy_above_hull_meV_per_atom": 101, "magnetic_order": "ferrimagnetic"}, "notes_on_the_results": {"notes": ["The mean plasma frequency is 1.54 eV for the spin of the positive moments and 0.27 eV for the spin of the negative moments, which add in squares. In these sums the two spins have 0.44 and 0.07 states per eV and atom, with root-mean-square velocities of 2.46 and 1.08 × 10⁵ m/s. With one relaxation time, the current's spin polarisation is 94%, in favour of the spin of the positive moments.", "The remaining notes are on the crystal's structure and ground state.", "The crystal comes out as a metal with its U, which suits insulators: a U favours moments, and an order of charges or orbitals that would open a gap can be missed."]}, "run_times": {"this_property": ["r²SCAN+U+rVV10 single point with band energies, 7 runs (9 atoms, 8×8×8 k-mesh, spin-polarised): from 12 s (bands at 20 k-points) to 54 s (bands at 195 k-points) on 16 vCPUs (Intel Xeon), summing to 2.9 min.", "BoltzTraP2, band interpolation and Boltzmann transport, 4 runs (9 atoms, 14 bands): from 4 s (20 irreducible k-points) to 6 s (195 irreducible k-points) on 4 vCPUs (AMD EPYC), summing to 22 s.", "Together these used 47 vCPU-minutes."]}}